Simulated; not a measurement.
{"formula": "Mg3Mn3O4(BO3)2", "space_group": "P1", "property": "orbital make-up of the electronic states", "method": {"name": "r²SCAN+U (U = 1.7 eV on Mn), with Löwdin's projections of the states", "program": "our DFT code", "known_error": "In our tests on eleven compounds of Cr to Ni, VASP's U, which acts on other orbitals than our DFT code's, gave the d states 1 to 9 points more of the valence edge, in one made the lowest empty state another band's, and moved the d states' centre up by up to 0.4 eV and the anion's p down by up to 0.6 in the five where those were compared, while another choice of orbitals often changes a share by 10 to 60% of itself."}, "notes": ["Our DFT code projects the states on free atoms' orbitals, made orthogonal by Löwdin's method, and our own script averages over energy, so counts and shares are approximate.", "A shell's centre is the mean energy of the middle 80% of its filled states, over all its element's atoms, and its marks are the means around their 10% and 90% points. Its count includes its share of the bonds, so a formally empty shell has one too.", "What a shell has below the lowest energy that is counted, as in the 2s bands of N, O and F, is left out, so its count can be short.", "Energies are from the valence-band top, and states are counted down to −12 eV. A shell may have gaps between its marks, so its centre is a mean and needn't be a level. Weight in a distant band can pull a mark far out, and the centre too.", "The U lowers the filled states of the shell that it acts on and raises the empty ones, so these figures depend on its size.", "The shares of the highest filled and the lowest empty state are means over any states that are degenerate with them. Those within 0.3 eV can differ, since a flatter band nearby can outweigh that state.", "The rest of the states lies in shells that aren't named, such as most elements' outer s, or in no orbital, as between the atoms. Most metals' empty p shells aren't projected on, so their neighbours' counts and shares take in part of that weight.", "The remaining notes are on the crystal's structure and ground state.", "The crystal's structure is within 0.1 Å of space group P-1.", "In our tests on oxides, the gap in r²SCAN with a U missed measured ones by 0.5 eV on average, and was about as often too wide as too narrow.", "r²SCAN+U can choose the wrong magnetic order, or give one to a crystal that really has none.", "With a U, an order of the d orbitals can distort a crystal far more than it really does."], "caution": "The crystal's structure or ground state is in some doubt; see the notes after the results.", "structure": {"cell": {"a": 5.485, "b": 6.008, "c": 10.708, "alpha": 90.37, "beta": 95.8, "gamma": 92.16}, "sites": [["Mg", "1a", 0, 0, 0], ["Mg", "1a", 0.0001, 0.5, 0.0006], ["Mg", "1a", 0.2015, 0.7557, 0.7771], ["Mg", "1a", 0.4967, 0.7464, 0.5022], ["Mg", "1a", 0.503, 0.2467, 0.4983], ["Mg", "1a", 0.7978, 0.246, 0.2232], ["Mn", "1a", 0.0002, 0.4961, 0.5012], ["Mn", "1a", 0.2018, 0.2554, 0.7711], ["Mn", "1a", 0.4995, 0.4992, 0.9997], ["Mn", "1a", 0.5002, 0.9996, 0.0002], ["Mn", "1a", 0.8, 0.7475, 0.2299], ["Mn", "1a", 0.9996, 0.9963, 0.4992], ["B", "1a", 0.3004, 0.999, 0.2591], ["B", "1a", 0.3009, 0.4901, 0.259], ["B", "1a", 0.6991, 0.9991, 0.7411], ["B", "1a", 0.7, 0.508, 0.7416], ["O", "1a", 0.0687, 0.0084, 0.1961], ["O", "1a", 0.0687, 0.4927, 0.1961], ["O", "1a", 0.1746, 0.7491, 0.5895], ["O", "1a", 0.1764, 0.2488, 0.5821], ["O", "1a", 0.2509, 0.2699, 0.975], ["O", "1a", 0.2508, 0.7706, 0.9741], ["O", "1a", 0.3335, 0.991, 0.3874], ["O", "1a", 0.3351, 0.4939, 0.3874], ["O", "1a", 0.4922, 0.0025, 0.8077], ["O", "1a", 0.4934, 0.5182, 0.8078], ["O", "1a", 0.507, 0.9991, 0.1927], ["O", "1a", 0.5076, 0.4838, 0.1924], ["O", "1a", 0.6655, 0.0021, 0.6127], ["O", "1a", 0.6655, 0.4992, 0.6133], ["O", "1a", 0.7483, 0.7289, 0.0265], ["O", "1a", 0.7491, 0.2291, 0.0261], ["O", "1a", 0.8232, 0.7425, 0.4183], ["O", "1a", 0.8252, 0.2443, 0.4109], ["O", "1a", 0.9307, 0.9912, 0.8041], ["O", "1a", 0.9321, 0.5069, 0.8047]], "relaxed_in": "r²SCAN+U (U = 1.7 eV on Mn)", "starting_structure": "a calculated one from the Materials Project"}, "values": {"filled_shells": {"Mn 3d": {"electrons_per_atom": 5.0, "centre_eV": -3.78, "lower_mark_eV": -6.4, "upper_mark_eV": -1.2}, "B 2p": {"electrons_per_atom": 1.0, "centre_eV": -6.24, "lower_mark_eV": -7.4, "upper_mark_eV": -4.1}, "O 2p": {"electrons_per_atom": 5.2, "centre_eV": -4.4, "lower_mark_eV": -7.3, "upper_mark_eV": -2.3}}, "shares_within_0.3_eV_of_the_valence_band_top_percent": {"Mn 3d": 54, "O 2p": 41, "B 2p": 1, "the rest": 4}, "shares_within_0.3_eV_of_the_conduction_band_bottom_percent": {"Mn 3d": 54, "O 2p": 39, "the rest": 7}, "shares_of_the_highest_filled_state_percent": {"Mn 3d": 53, "O 2p": 44, "the rest": 3}, "shares_of_the_lowest_empty_state_percent": {"Mn 3d": 54, "O 2p": 37, "B 2p": 1, "the rest": 9}}, "ground_state": {"method": "r²SCAN+U", "program": "our DFT code", "energy_above_hull_meV_per_atom": 10, "magnetic_order": "ferrimagnetic"}, "notes_on_the_results": {"notes": ["The remaining notes are on the crystal's structure and ground state.", "The crystal's relaxation began in space group P2_1/m with 36 atoms in the primitive cell, and didn't keep that symmetry.", "Its opposed Mn moments are equal, as in an antiferromagnet, and it counts as ferrimagnetic only because no symmetry relates their sites.", "The electrons with a U may settle in several states, and this is the lowest that a search found in this cell."]}, "run_times": {"this_property": ["Our DFT code, r²SCAN+U single point with density of states (36 atoms, 90 k-points, 540-point k-mesh for the density of states, spin-polarised): 9.3 min on 16 vCPUs (AMD EPYC)."]}}